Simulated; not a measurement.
{"formula": "YFeSb2", "space_group": "P4/nmm", "property": "magnetocrystalline anisotropy and orbital moments", "method": {"name": "r²SCAN with spin–orbit coupling, in the projected form, by second variation, summed by tetrahedra", "program": "dft", "known_error": "On 20 ferromagnetic metals in our tests, given their measured structures and orders, it had the measured easy direction for 16 and the anisotropy constant within a factor of two for 10, but another order can reverse its sign. r²SCAN has no unique form for spins that can tilt. On 60 random magnets with small cells, in the DFT code but with smearing, older PAW data and coarser k-meshes, the spin–orbit part in its multicollinear form, which we trust less, differed from the projected form's by a median of 21%, and had the other sign for 6. In the projected form, second variation came within 10% of self-consistent runs for 56 of the 58 of those that had both."}, "notes": ["These values belong to the calculated collinear order, which may well not be the real one, and another order would have others.", "The anisotropy is for 0 K, and includes the dipolar energy. We haven't tested the orbital moments against measurements.", "An element's sites are numbered as they come in the structure.", "The remaining notes are on the crystal's structure and ground state.", "r²SCAN puts the magnetic metals Cr, Fe and Co too low in energy beside many of their compounds, so one that has been made can seem unstable, most of all where that element is among its competing phases.", "In square sheets of Fe in tetrahedra, r²SCAN gives moments that are too large, and often a gap. Real crystals with such sheets are mostly metals, with smaller moments or, as in FeSe and LiFeAs, no magnetic order.", "r²SCAN can give a metal moments that are too large, or that the real one lacks, and can choose the wrong order."], "caution": "The crystal's structure or ground state is in some doubt; see the notes after the results.", "structure": {"origin_choice": 2, "cell": {"a": 4.181, "c": 10.576}, "sites": [["Y", "2c", 0.25, 0.25, 0.2652], ["Fe", "2a", 0.75, 0.25, 0], ["Sb", "2b", 0.75, 0.25, 0.5], ["Sb", "2c", 0.25, 0.25, 0.8367]], "relaxed_in": "r²SCAN", "starting_structure": "a calculated one from the Alexandria database"}, "values": {"anisotropy_constant_MJ_per_m3": -0.85, "anisotropy_energy_meV_per_magnetic_atom": -0.49, "easy_plane_at_right_angles_to": "c", "direction_is_clear_of_the_k_point_error": true, "field_that_turns_it_out_of_the_plane_T": 5.5, "spin_magnetisation_T": 0.39, "orbital_moments_μB": {"spins along c": {"Fe": 0.092, "Sb2": -0.006}, "spins along a": {"Fe": 0.122, "Sb2": -0.001}}}, "ground_state": {"method": "r²SCAN", "program": "dft", "energy_above_hull_meV_per_atom": 108, "magnetic_order": "ferromagnetic", "kind_of_order_is_decided_in_this_method": false}, "notes_on_the_results": {"notes": ["Spin–orbit coupling is added to the collinear state by second variation. In r²SCAN the spin moments within atomic spheres are Fe 3.10 μB.", "The spins lie in the plane at right angles to c. Along c they cost 0.49 meV per magnetic atom more, so K = −0.85 MJ/m³, to within about 0.08 from the k-points and how they are summed.", "In meV per magnetic atom, the energy along a less that along c is made of −0.317 from spin–orbit coupling in second variation with smearing, −0.082 from removing the smearing and −0.090 from the dipolar fields between the atoms (without a sample's shape). Half the change in each element's spin–orbit energy is Y −0.004, Fe −0.453, Sb +0.105. That splits what two elements cause together equally between them, and would add up to the first part if second order were exact.", "Orbital moments are means over a site's atoms, projected on orthogonalised (Löwdin) atomic orbitals, in second variation, and positive where parallel to the atom's spin.", "As a magnet it has no easy axis, and so no magnetic hardness.", "The dipolar part is summed over the spin density of the run without spin–orbit coupling. It leaves out each atom's field on itself, taking an atom to be all the points that lie nearest to it. With touching spheres as the atoms, it would be −0.087 meV per magnetic atom, in place of −0.090.", "In its projected form, r²SCAN sees the spin density only along the direction that is being tested, so a tilt of the spins away from that direction has no exchange field.", "The finest k-mesh has 5,400 points. The directions' energies are summed on it by tetrahedra, which have no smearing but converge more slowly with the k-mesh. The density, the spin and orbital moments and the elements' shares have a Gaussian smearing of 0.1 eV. The PAW data and the cutoff, of 561 eV, are the defaults of the DFT code.", "The remaining notes are on the crystal's structure and ground state.", "The magnetic order is undecided, since the lowest states are too close to rank with confidence."]}, "run_times": {"this_property": ["r²SCAN single point (8 atoms, 200 k-points, spin-polarised): 16 s on 4 vCPUs (Intel Xeon).", "NumPy and SciPy, dipolar sum over the spin density: 5 s on 4 vCPUs (Intel Xeon).", "r²SCAN single point with force-theorem magnetic anisotropy, continued from the converged state, 2 runs (8 atoms, 200 k-points, spin-polarised): 2.6 min (1,600-point k-mesh for the non-self-consistent bands) and 4.6 min (5,400-point k-mesh for the non-self-consistent bands) on 4 vCPUs (Intel Xeon).", "Together these used 30 vCPU-minutes."]}}